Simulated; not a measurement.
{"formula": "C30H24F8N4O8", "space_group": "P-1", "property": "orbital make-up of the electronic states", "method": {"name": "r²SCAN+rVV10, with Löwdin's projections of the states", "program": "our DFT code", "known_error": "In our tests on 61 crystals, our DFT code and VASP agreed within 0.05 eV on a centre and 1 point on a share nine times in ten, but another choice of orbitals often changes a share by 10 to 60% of itself, and typically moves a centre by 0.1 eV, or by 0.3 for an early metal's d and 0.7 for a metal's p."}, "notes": ["Our DFT code projects the states on free atoms' orbitals, made orthogonal by Löwdin's method, and our own script averages over energy, so counts and shares are approximate.", "A shell's centre is the mean energy of the middle 80% of its filled states, over all its element's atoms, and its marks are the means around their 10% and 90% points. Its count includes its share of the bonds, so a formally empty shell has one too.", "Energies are from the valence-band top, and states are counted down to −12 eV. A shell may have gaps between its marks, so its centre is a mean and needn't be a level. Weight in a distant band can pull a mark far out, and the centre too.", "The shares of the highest filled and the lowest empty state are means over any states that are degenerate with them. Those within 0.3 eV can differ, since a flatter band nearby can outweigh that state.", "The rest of the states lies in shells that aren't named, such as most elements' outer s, or in no orbital, as between the atoms.", "The remaining notes are on the crystal's structure and ground state.", "The gap in r²SCAN+rVV10 is typically 20 to 30% too narrow, by our tests."], "caution": "Some of these results are doubtful; see the notes after them.", "structure": {"cell": {"a": 8.537, "b": 9.768, "c": 9.747, "alpha": 95.12, "beta": 102.53, "gamma": 116.37}, "sites": [["C", "2i", 0.0286, 0.3841, 0.4265], ["C", "2i", 0.0617, 0.264, 0.3474], ["C", "2i", 0.0677, 0.5481, 0.6465], ["C", "2i", 0.0766, 0.832, 0.1592], ["C", "2i", 0.095, 0.4351, 0.5754], ["C", "2i", 0.1573, 0.741, 0.1402], ["C", "2i", 0.2234, 0.9084, 0.4068], ["C", "2i", 0.2777, 0.7309, 0.2604], ["C", "2i", 0.3069, 0.8185, 0.3967], ["C", "2i", 0.341, 0.5638, 0.1064], ["C", "2i", 0.3896, 0.19, 0.1651], ["C", "2i", 0.3806, 0.047, 0.9295], ["C", "2i", 0.4486, 0.0959, 0.0786], ["C", "2i", 0.4301, 0.9533, 0.854], ["C", "2i", 0.4664, 0.6225, 0.3742], ["H", "2i", 0.0158, 0.1563, 0.9283], ["H", "2i", 0.0603, 0.9919, 0.3065], ["H", "2i", 0.1271, 0.6782, 0.0326], ["H", "2i", 0.2398, 0.9769, 0.5072], ["H", "2i", 0.1699, 0.2196, 0.1725], ["H", "2i", 0.2019, 0.4692, 0.0575], ["H", "2i", 0.3946, 0.8157, 0.4934], ["H", "2i", 0.3754, 0.6449, 0.0341], ["H", "2i", 0.3959, 0.6026, 0.457], ["H", "2i", 0.4337, 0.5144, 0.1199], ["H", "2i", 0.3984, 0.2756, 0.5807], ["H", "2i", 0.5176, 0.4794, 0.6561], ["O", "2i", 0.0539, 0.1514, 0.4006], ["O", "2i", 0.0967, 0.293, 0.2294], ["O", "2i", 0.2222, 0.1587, 0.1067], ["O", "2i", 0.5082, 0.7185, 0.7217], ["N", "2i", 0.1107, 0.9148, 0.2903], ["N", "2i", 0.3603, 0.6438, 0.2471], ["F", "2i", 0.14, 0.592, 0.7895], ["F", "2i", 0.1885, 0.3766, 0.655], ["F", "2i", 0.2709, 0.094, 0.8531], ["F", "2i", 0.3625, 0.9165, 0.7112]], "relaxed_in": "r²SCAN+rVV10", "starting_structure": "a measured one from the Crystallography Open Database"}, "values": {"filled_shells": {"C 2p": {"electrons_per_atom": 2.5, "centre_eV": -5.59, "lower_mark_eV": -9.6, "upper_mark_eV": -1.5}, "H 1s": {"electrons_per_atom": 0.6, "centre_eV": -5.94, "lower_mark_eV": -10.1, "upper_mark_eV": -3.3}, "O 2p": {"electrons_per_atom": 4.7, "centre_eV": -3.52, "lower_mark_eV": -7.6, "upper_mark_eV": -1.1}, "N 2p": {"electrons_per_atom": 3.2, "centre_eV": -5.58, "lower_mark_eV": -10.0, "upper_mark_eV": -0.2}, "F 2p": {"electrons_per_atom": 5.2, "centre_eV": -6.4, "lower_mark_eV": -9.6, "upper_mark_eV": -3.6}}, "shares_within_0.3_eV_of_the_valence_band_top_percent": {"N 2p": 51, "C 2p": 35, "H 1s": 10, "O 2p": 1, "F 2p": 1, "the rest": 1}, "shares_within_0.3_eV_of_the_conduction_band_bottom_percent": {"C 2p": 73, "O 2p": 19, "F 2p": 3, "N 2p": 1, "the rest": 4}, "shares_of_the_highest_filled_state_percent": {"N 2p": 48, "C 2p": 37, "H 1s": 9, "O 2p": 2, "F 2p": 2, "the rest": 1}, "shares_of_the_lowest_empty_state_percent": {"C 2p": 73, "O 2p": 19, "F 2p": 3, "N 2p": 1, "the rest": 4}}, "ground_state": {"method": "r²SCAN+rVV10", "program": "our DFT code", "energy_above_hull_meV_per_atom": 292, "magnetic_order": "none"}, "notes_on_the_results": {"notes": ["What a shell has below the lowest energy that is counted, as in the 2s bands of N, O and F, is left out, so its count can be short. That limit may run through a band here, so the marks and centres of H 1s and N 2p may depend on it.", "The remaining notes are on the crystal's structure and ground state.", "The crystal's relaxation moved far from the starting structure.", "Its volume ends 11% smaller than in the measured structure from which it began. The calculation leaves out thermal and zero-point expansion."]}, "run_times": {"this_property": ["Our DFT code, r²SCAN+rVV10 single point with density of states (74 atoms, 36 k-points, 336-point k-mesh for the density of states): 2.3 min on 16 vCPUs (AMD EPYC)."]}}